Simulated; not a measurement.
{"formula": "Rb2PtC2", "space_group": "P-3m1", "property": "lattice thermal conductivity", "of": {"temperature_K": 300}, "method": {"name": "the phonons' Boltzmann equation with three-phonon, four-phonon and isotope scattering, and wave-like tunnelling between branches, on forces from r²SCAN", "program": "The DFT code, phono3py 4.13 and FourPhonon 1.3, with our own scripts for the force constants", "known_error": "In our test of r²SCAN near 300 K on 44 crystals that are bonded in three dimensions, it lay typically 13% above single crystals' measured values and 50% above polycrystals', and one in ten was off by a factor of 2."}, "notes": ["The conductivity is a mean over directions, for the perfect lattice as it is at 0 K, whether or not that survives to this temperature.", "The force constants were fitted to the forces in 114 randomly displaced supercells, with Born charges found by perturbation theory with r²SCAN.", "The strongest bonds set the cubic forces' share, which says little of a loosely held atom.", "The carriers' medians are weighted by the heat that each mode carries, and that of the free path needn't be the product of the other two. These medians follow whichever modes still carry the heat, so more scattering can raise them.", "The carriers' speed along a direction is only its part that way, and the figures that name no direction are of the mean.", "Branches are counted from the lowest at each wavevector.", "The phonons' mesh has 2,535 wavevectors, and a listed mode's share of the heat is that of all its equivalent wavevectors together. The modes nearest Γ also stand for the longer waves that the mesh misses, so their shares, and those of the lowest frequencies, depend on the mesh. The four-phonon rates are sampled at random, so the lifetime and share of a mode that is scattered mostly that way can be far off.", "Tunnelling between branches is in the conductivity, and is left out of the shares of the heat and of the medians.", "The grains' walls are taken to scatter every phonon. The values by axis within one grain include tunnelling.", "Wavevectors q are in the reciprocal axes of the conventional cell.", "The values leave out spin–orbit coupling.", "The remaining notes are on the crystal's structure and ground state.", "In an intermetallic compound, boride, carbide or silicide of a transition metal, the gap in r²SCAN can be too wide as well as too narrow.", "With spin–orbit coupling a gap in r²SCAN is usually too narrow, so it needn't be nearer the real one than the gap without."], "structure": {"cell": {"a": 5.397, "c": 5.207}, "sites": [["Rb", "2d", "1/3", "2/3", 0.281], ["Pt", "1a", 0, 0, 0], ["C", "2c", 0, 0, 0.3784]], "relaxed_in": "r²SCAN", "starting_structure": "a measured one from the Crystallography Open Database"}, "values": {"conductivity_W_per_m_K": 6.5, "conductivity_by_axis_W_per_m_K": {"a": 1.4, "b": 1.4, "c": 17}, "isotopically_pure_conductivity_W_per_m_K": 6.6, "conductivity_in_100_nm_grains_W_per_m_K": 5.3, "conductivity_by_axis_within_one_100_nm_grain_W_per_m_K": {"a": 1.1, "b": 1.1, "c": 14}, "frequency_below_which_heat_is_carried_in_100_nm_grains_cm-1": {"50%": 91, "90%": 413}, "percent_of_heat_by_the_lowest_three_branches_in_100_nm_grains": 26, "lattice_thermal_diffusivity_mm2_per_s": 5.0, "isochoric_heat_capacity_MJ_per_m3_K": 1.31, "heat_carriers": {"median_free_path_nm": 18, "median_speed_km_per_s": 6.0, "median_lifetime_ps": 4.0, "percent_of_heat_capacity_that_carries_half_the_heat": 4.4}, "heat_carriers_along_the_best_direction": {"median_speed_km_per_s": 6.3, "median_lifetime_ps": 2.6, "percent_of_heat_capacity_that_carries_half_the_heat": 2.6}, "heat_carriers_along_the_worst_direction": {"median_speed_km_per_s": 1.0, "median_lifetime_ps": 10, "percent_of_heat_capacity_that_carries_half_the_heat": 1.3}, "frequency_below_which_heat_is_carried_cm-1": {"50%": 78, "90%": 324}, "percent_of_heat_by_frequency_cm-1": {"0 to 50": 28, "50 to 100": 33, "100 to 150": 13, "150 to 200": 3, "200 to 250": 4, "250 to 300": 6, "300 to 350": 3, "350 to 400": 0, "400 to 450": 3, "450 to 500": 2, "over 500": 4}, "percent_of_heat_by_branch": {"1": 5, "2": 5, "3": 20, "4": 17, "5": 2, "6": 2, "7 to 15": 49}, "modes_that_carry_the_most_heat": [{"branch": 3, "at": "q = (4/13, 4/13, 1/15)", "equivalent_wavevectors": 12, "frequency_cm-1": 48, "speed_km_per_s": 8.3, "lifetime_ps": 9.8, "percent_of_heat": 1.9}, {"branch": 3, "at": "q = (3/13, 4/13, 1/15)", "equivalent_wavevectors": 12, "frequency_cm-1": 49, "speed_km_per_s": 8.1, "lifetime_ps": 9.7, "percent_of_heat": 1.8}, {"branch": 3, "at": "q = (5/13, 3/13, 1/15)", "equivalent_wavevectors": 12, "frequency_cm-1": 48, "speed_km_per_s": 8.1, "lifetime_ps": 9.4, "percent_of_heat": 1.8}, {"branch": 3, "at": "q = (4/13, 3/13, 1/15)", "equivalent_wavevectors": 12, "frequency_cm-1": 49, "speed_km_per_s": 7.5, "lifetime_ps": 9.0, "percent_of_heat": 1.4}, {"branch": 4, "at": "q = (1/13, 5/13, 1/15)", "equivalent_wavevectors": 12, "frequency_cm-1": 51, "speed_km_per_s": 7.6, "lifetime_ps": 8.5, "percent_of_heat": 1.4}, {"branch": 4, "at": "q = (2/13, 4/13, 1/15)", "equivalent_wavevectors": 12, "frequency_cm-1": 50, "speed_km_per_s": 7.1, "lifetime_ps": 8.7, "percent_of_heat": 1.2}, {"branch": 4, "at": "q = (2/13, 2/13, 1/15)", "equivalent_wavevectors": 12, "frequency_cm-1": 52, "speed_km_per_s": 7.0, "lifetime_ps": 8.7, "percent_of_heat": 1.2}, {"branch": 3, "at": "q = (4/13, 1/13, 1/15)", "equivalent_wavevectors": 12, "frequency_cm-1": 50, "speed_km_per_s": 6.8, "lifetime_ps": 8.6, "percent_of_heat": 1.1}], "heat_capacity_weighted_anharmonic_linewidth_percent_of_frequency": 2.4, "cubic_forces_at_classical_thermal_displacements_percent_of_harmonic": 18, "four_phonon_percent_of_heat_carrying_phonons_scattering": 19, "tunnelling_percent_of_conductivity": 2}, "ground_state": {"method": "r²SCAN", "program": "dft", "energy_above_hull_meV_per_atom": 0, "magnetic_order": "none"}, "notes_on_the_results": {"notes": ["The conductivity would be 8% lower in the relaxation-time approximation.", "No value is given without four-phonon scattering, since it came out over three times as high or unphysical, as can happen where a mode has almost no three-phonon decay on the mesh.", "By the fitted force constants, the lowest optical mode at Γ is 39 cm⁻¹, moving the atoms mostly along c, with 56% of its kinetic energy on Rb and 39% on Pt; and the lowest mode of the waves that double the cell, at M, is 24 cm⁻¹, moving the atoms mostly along c, with 87% of its kinetic energy on Pt and 11% on C. Under 40 cm⁻¹ the fit can be off by tens of cm⁻¹, and can hide a weak instability. A mode can be low because its atoms are heavy, so these shares needn't show which atom is held most loosely.", "A separate calculation of its harmonic spectrum, by frozen waves, found no imaginary mode at its own wavevectors."]}, "run_times": {"this_property": ["Drawing of randomly displaced supercells: 1 s on 4 vCPUs (Intel Xeon).", "r²SCAN single point, 90 runs: from 10 s (20 atoms, 12 k-points) to 24 s (30 atoms, 9 k-points) on 4 vCPUs (AMD EPYC), summing to 25 min.", "r²SCAN single point, 28 runs (30 atoms): from 7 s (12 k-points) to 17 s (3×3×3 k-mesh) on 16 vCPUs (AMD EPYC), summing to 4.5 min.", "r²SCAN DFPT permittivity and Born charges with their ground state (5 atoms, 180 k-points, 12×12×12 k-mesh for the density and further k-points of its own for the field's response): 1.7 min on 4 vCPUs (AMD EPYC).", "phono3py and FourPhonon, phonon Boltzmann transport with three-phonon scattering and randomly sampled four-phonon processes, after a fit of force constants to given forces (5 atoms, 2,535 three-phonon q-points): 5.0 min on 16 vCPUs (AMD EPYC).", "Together these used 4.3 vCPU-hours."]}}